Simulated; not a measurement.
{"formula": "Sr2Pt4ZnAl3", "space_group": "P-4m2", "property": "optical response and colour of a metal", "method": {"name": "r²SCAN", "program": "dft", "known_error": "In our tests on 21 metals, its reflectance near 633 nm missed the measured one by 4 percentage points in the median, but by 19 to 28 in copper, TiN and AuAl₂, and in an earlier test by 38 in VN."}, "notes": ["The spectrum is that of independent particles, without local fields or spin–orbit coupling. The free electrons' damping isn't calculated, but taken as 0.1 eV. The transitions between bands are smeared by 0.1 eV, and their lifetimes, which would smooth peaks and dips, are left out.", "A reflectance is a flat surface's at normal incidence, and the colour is that of its mirror reflection in daylight. They and ε are means over polarisations. The film is free-standing and has that mean ε, and the sunlight is AM1.5G. The sphere is far smaller than the wavelength, and a value for a range is a mean over photon energy. The dip is the lowest clear local minimum from 390 to 750 nm, and its place is only rough.", "The lowest plasmon is taken as the first energy at which ε₁ rises through zero with an ε₂ under 2, or under 5 if that zero is sharp. The strongest peak of energy loss can lie far higher. Over 8 eV ε₁ often grazes zero, so the plasmon can be many eV wide, and another zero could have counted. Its energy hasn't been tested against measurement."], "structure": {"cell": {"a": 4.414, "c": 10.097}, "sites": [["Sr", "2g", 0, 0.5, 0.2483], ["Pt", "1a", 0, 0, 0], ["Pt", "1b", 0.5, 0.5, 0], ["Pt", "2g", 0, 0.5, 0.6308], ["Zn", "1c", 0.5, 0.5, 0.5], ["Al", "1d", 0, 0, 0.5], ["Al", "2g", 0, 0.5, 0.8802]], "relaxed_in": "r²SCAN", "starting_structure": "a calculated one from the Alexandria database"}, "values": {"unscreened_plasma_energy_of_free_electrons_eV": 4.92, "least_unscreened_plasma_energy_over_polarisations_eV": 3.59, "polarisation_of_plasmon_and_onset": "across c", "lowest_plasmon_eV": 12.2, "interband_onset_eV": null, "reflectance_percent": {"450 nm": 54, "550 nm": 66, "633 nm": 67, "650 nm": 66}, "permittivity_at_633_nm": {"ε1": -11, "ε2": 16}, "dip_in_reflectance": {"wavelength_nm": 700, "reflectance_percent": 63}, "interband_ε2": {"0.5 eV": 62, "0.75 eV": 54, "1 eV": 37, "1.25 eV": 26, "1.5 eV": 19, "2 eV": 15, "3 eV": 6.5, "5 eV": 4.2}, "plasmonic_quality_−ε1/ε2_at_633_nm": 0.68, "colour_CIELAB": {"L*": 85, "a*": -4, "b*": 10, "C*": 11}, "sunlight_absorbed_by_an_opaque_piece_percent": 32, "daylight_through_a_10_nm_film_percent": 33, "width_of_hyperbolic_range_eV": 0.0, "absorption_of_a_small_sphere_in_water_um2_per_um3": {"400 to 700 nm": 28, "700 to 1350 nm": 5.1}, "mean_interband_ε2_from_800_to_2500_nm": 38}, "ground_state": {"method": "r²SCAN", "program": "dft", "energy_above_hull_meV_per_atom": 1, "magnetic_order": "none"}, "notes_on_the_results": {"notes": ["The free electrons' plasma energy is 4.92 eV (5.5 across c and 3.6 along c). The plasmon is given for light polarised across c, where the crystal conducts best. That polarisation's ε₁ first rises through zero at 6.01 eV, but with an ε₂ of 3.6 that is too damped to count as a plasmon. With such a loss a zero counts only if its width is under a fifth of its energy, and this one's width is more than that energy. The lowest zero that is sharp, or has little loss, is the plasmon at 12.20 eV.", "Up to 8 eV, the mean ε₂ of the transitions between bands has a local peak of 8.1 at 3.4 eV. For light polarised across c, the ε₂ of the transitions between bands is already over 1 at 0.3 eV, the lowest energy that is looked at, so no onset is given. A clear window, in which it stays under 1 just above the plasmon, is looked for only where the plasmon lies under 5 eV.", "At 633 nm, depending on the polarisation, it reflects 64% across c and 72% along c, a contrast of 8 points.", "Between 0.5 and 5 eV, a small sphere of it in water absorbs with its most prominent peak at 2.83 eV, where its cross-section for each volume is 54 μm² per μm³ and ε is −3.5 + 4.1i for the polarisation that absorbs most. By 5 eV that cross-section has risen further, to 81. The sphere's plasmon needs ε₁ near −3.5 and a small ε₂.", "From 4.26 eV to 5.76 eV, ε₁ is negative for one polarisation and positive for another, and that is the widest of several such stretches. But to count as hyperbolic it has to be larger in size than ε₂ in both, and no such range is 0.05 eV wide. Within that stretch it comes nearest at 4.80 eV, where ε is −1.2 + 3.7i across c and 1.1 + 4.9i along c."]}, "run_times": {"this_property": ["r²SCAN single point with independent-particle optics (10 atoms, 294 k-points, 87 empty bands): 26 min on 4 vCPUs (AMD EPYC)."]}}